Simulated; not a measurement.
{"formula": "FrRbTl2Cl8", "space_group": "I-4", "property": "electric field gradients and quadrupole couplings", "method": {"name": "r²SCAN+rVV10", "program": "dft", "known_error": "In our tests on 74 crystals, 83 quadrupole couplings of various elements lay typically 10% from the measured ones, and within 25% four times in five, though small ones can be far off."}, "notes": ["The gradients are for atoms at rest. Vzz is the tensor's principal value of largest size. A coupling is the size of eQVzz/h, for the isotope's tabulated quadrupole moment Q (Stone, IAEA, INDC(NDS)-0833, 2021). A site's number counts its element's sites in the structure's order.", "Spin–orbit coupling is left out, which can move the gradients at and beside Tl. In our tests it moved some heavy elements' by next to nothing, and Bi's in Bi₂Se₃ by over half.", "The remaining notes are on the crystal's structure and ground state.", "Nearly all the compounds of Fr from which the hull is built are copies of like elements' compounds, so a missing competing phase is likelier than usual.", "The gap of a halide in r²SCAN+rVV10 is typically 25 to 35% too narrow, by our tests."], "structure": {"cell": {"a": 7.273, "c": 15.522}, "sites": [["Fr", "2a", 0, 0, 0], ["Rb", "2c", 0, 0.5, 0.25], ["Tl", "2b", 0, 0, 0.5], ["Tl", "2d", 0, 0.5, 0.75], ["Cl", "8g", 0.1529, 0.232, 0.41], ["Cl", "8g", 0.1767, 0.7241, 0.8344]], "relaxed_in": "r²SCAN+rVV10", "starting_structure": "a guess, made by putting other elements into another crystal's structure, with its cell estimated from like compounds, by learned potentials and a fit to DFT's volumes"}, "values": {"sites": {"Fr": {"Vzz_1e21_V_per_m2": 1.29, "asymmetry": 0.0}, "Rb": {"Vzz_1e21_V_per_m2": 0.3, "asymmetry": 0.0, "isotope": "87Rb", "quadrupole_coupling_size_MHz": 0.982, "highest_NQR_line_MHz": 0.491}, "Tl1": {"Vzz_1e21_V_per_m2": 1.46, "asymmetry": 0.0}, "Tl2": {"Vzz_1e21_V_per_m2": 7.96, "asymmetry": 0.0}, "Cl1": {"Vzz_1e21_V_per_m2": 20.8, "asymmetry": 0.03, "Vzz_axis": "towards a neighbouring Tl", "isotope": "35Cl", "quadrupole_coupling_size_MHz": 41.1, "highest_NQR_line_MHz": 20.5}, "Cl2": {"Vzz_1e21_V_per_m2": 20.6, "asymmetry": 0.06, "Vzz_axis": "towards a neighbouring Tl", "isotope": "35Cl", "quadrupole_coupling_size_MHz": 40.6, "highest_NQR_line_MHz": 20.3}}}, "ground_state": {"method": "r²SCAN+rVV10", "program": "dft", "energy_above_hull_meV_per_atom": 42, "magnetic_order": "none"}, "notes_on_the_results": {"notes": ["By Löwdin's projections, Cl1's p orbital along the axis of Vzz holds 1.60 electrons, and the two across it 1.94 each on average; Cl2's p orbital along the axis of Vzz holds 1.60 electrons, and the two across it 1.94 each on average. These counts move charge from anions to cations, so they compare only between sites with like neighbours, and to about 0.03 electron. In our tests such counts followed large changes of a gradient, but not always those of about 10%.", "We haven't compared a gradient at Fr, Tl1 and Tl2 with measurement, so the known error doesn't cover it."]}, "run_times": {"this_property": ["r²SCAN+rVV10 single point with electric field gradients (12 atoms, 5×5×5 k-mesh): 2.0 min on 4 vCPUs (Intel Xeon).", "r²SCAN+rVV10 single point (12 atoms, 5×5×5 k-mesh): 98 s on 4 vCPUs (Intel Xeon).", "Together these used 15 vCPU-minutes."]}}